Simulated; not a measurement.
{"formula": "PdAu3", "space_group": "Pm-3m", "property": "an error bar on a formation energy", "method": {"name": "BEEF-vdW's ensemble, starting from the crystal as relaxed in r²SCAN", "program": "VASP 6.6.1", "settings": {"compare": "elements"}, "run_in": "BEEF-vdW", "as_run": ["Energies in BEEF-vdW, by VASP. Each spread is one standard deviation over its ensemble of functionals, with the structures and densities held.", "The crystal was relaxed again in BEEF-vdW, without spin, as its ground state had no moments, and its volume grew by 6.4%."], "by_quantity": ["formation energy: BEEF-vdW, with its ensemble's spread"], "in_general": "The crystal, its elements and competing phases are relaxed in BEEF-vdW, which has an ensemble of variants (Wellendorff et al., 2012). All variants are GGAs with the same dispersion, so their spread misses shared errors. Of our 124 nonmagnetic compounds, 65% had a measured enthalpy within one spread. BEEF-vdW's formation enthalpies averaged 0.18 eV per atom too shallow for insulators, 0.12 for carbides, nitrides and borides, and about right for intermetallics. VASP gives the energies, their parts, forces and stresses, and ASE makes the ensemble's members from the parts. Our own scripts step the structures to their minima, take differences between phases, and work out the members' spread and shares.", "caveats": ["It usually exists as a random alloy. This is an ordered model of it, of the Cu₃Au type."]}, "notes": ["Energies in BEEF-vdW, by VASP. Each spread is one standard deviation over its ensemble of functionals, with the structures and densities held.", "It wasn't set against any competing phase."], "values": {"formation_energy_in_BEEF-vdW_in_eV_per_atom": -0.077, "spread_of_the_formation_energy_over_BEEF-vdW's_ensemble_in_eV_per_atom": 0.014}, "structure": {"cell": {"a": 4.067}, "sites": [["Pd", "1a", 0, 0, 0], ["Au", "3c", 0, 0.5, 0.5]], "relaxed_in": "r²SCAN", "starting_structure": "a calculated one from the Materials Project"}, "notes_on_the_results": {"notes": ["The crystal was relaxed again in BEEF-vdW, without spin, as its ground state had no moments, and its volume grew by 6.4%.", "Formation energy: −0.077 eV per atom, with a spread of 0.014, from fcc Pd (space group Fm-3m, ferromagnetic in BEEF-vdW, unlike the real metal) and fcc Au (space group Fm-3m)."], "on_the_method": {"uncertainty_of_the_calculation": {"formation energy": "0.01 eV per atom"}}}, "run_times": {"this_calculation": ["VASP, BEEF-vdW single point (4 atoms, 5×5×5 k-mesh, light settings): 24 s on 16 vCPUs (AMD EPYC).", "The learned potential PET-OMat, finite-difference Hessian to precondition DFT's relaxation, 2 runs (4 atoms): 7 to 10 s each on 4 vCPUs (AMD EPYC).", "VASP, BEEF-vdW relaxation, 2 runs (4 atoms): 1.9 min (500 k-points, 4 steps) and 2.4 min (1,458 k-points, 3 steps) on 16 vCPUs (AMD EPYC).", "VASP, BEEF-vdW single point with its error ensemble, 3 runs: from 13 s (1 atom, 18×18×18 k-mesh) to 48 s (1 atom, 19×19×19 k-mesh, spin-polarised) on 16 vCPUs (AMD EPYC), summing to 1.8 min.", "Together these used 1.7 vCPU-hours."]}}